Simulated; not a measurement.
{"formula": "Sr2ZnBiSb", "space_group": "Cmc2_1", "property": "piezoelectric response", "method": {"name": "r²SCAN+rVV10, from the Berry phases and stresses of strained cells, the Born charges and the vibrations at Γ, at 0 K, with the response to a field in r²SCAN", "program": "our DFT code", "known_error": "In our tests of r²SCAN on three crystals like wurtzite, d₃₃ was 2 to 20% from the measured one, and a soft crystal's coefficients, or those whose electrons' and atoms' parts largely cancel, can be much further off."}, "notes": ["The coefficients are the independent ones of one domain, in Voigt's notation, with x along a and y in the plane of a and b. e is for a held strain, and d for a free crystal. Both change sign in the inverted crystal.", "The remaining notes are on the crystal's structure and ground state.", "The ground state's two gaps alone don't show whether spin–orbit coupling has inverted the bands.", "Without spin–orbit coupling, the gap in r²SCAN+rVV10 of a compound of Pb, Bi or Po can be far wider than the real one, as it is in PbTe and Bi₂Te₃.", "With spin–orbit coupling a gap in r²SCAN+rVV10 is usually too narrow, unless the bands are inverted, so it needn't be nearer the real one than the gap without."], "caution": "Some of these results are doubtful; see the notes after them.", "structure": {"cell": {"a": 4.679, "b": 17.46, "c": 7.987}, "sites": [["Sr", "4a", 0, 0.0253, 0], ["Sr", "4a", 0, 0.2111, 0.3285], ["Zn", "4a", 0, 0.4117, 0.1529], ["Bi", "4a", 0, 0.4302, 0.7851], ["Sb", "4a", 0, 0.1632, 0.7295]], "relaxed_in": "r²SCAN+rVV10", "starting_structure": "a calculated one from the Open Quantum Materials Database"}, "values": {"largest_longitudinal_e_C_per_m2": 0.82, "largest_longitudinal_d_pC_per_N": 36.2, "largest_shear_d_pC_per_N": 47.2, "size_of_hydrostatic_d_pC_per_N": 9.4, "largest_longitudinal_g_mV_m_per_N": 176, "largest_thickness_coupling_k2_percent": 9.0, "largest_shear_thickness_coupling_k2_percent": 15.1, "largest_clamped_film_e31f_C_per_m2": 1.04, "largest_harvesting_figure_GPa": 6.0, "e_C_per_m2": {"e15": -0.04, "e24": -0.28, "e31": -0.14, "e32": -0.54, "e33": 0.82}, "d_pC_per_N": {"d15": -1.3, "d24": -17.6, "d31": -6.5, "d32": -20.4, "d33": 36.2}, "elastic_constants_GPa": {"C11": 82.4, "C12": 27.2, "C13": 26.1, "C22": 63.0, "C23": 25.2, "C33": 41.5, "C44": 15.8, "C55": 27.7, "C66": 33.3}}, "ground_state": {"method": "r²SCAN+rVV10", "program": "our DFT code", "energy_above_hull_meV_per_atom": 24, "magnetic_order": "none"}, "repeats": [{"of": "piezoelectricity", "report": ["Piezoelectricity: no result. By our estimate, VASP's Berry phases would need more time or memory for this cell and gap than we allow."]}], "notes_on_the_results": {"notes": ["The longitudinal e is largest in size along c, at +0.82 C/m². Of that, +0.30 comes from the electrons with the atoms held, and +0.52 from the atoms' shifts, to which the vibration at 130 cm⁻¹ (52% Sr and 39% Sb, by kinetic energy) gives +0.26.", "A plate's most nearly longitudinal thickness vibration has a coupling k² of up to 9.0%, with the plate's normal along c. Along it, the static permittivity with the cell held is 18.6, and the stiffness against stretching is 42 GPa. A shear thickness vibration's k² is up to 15.1%, with the normal along (x, y, z) = (0.00, 0.52, 0.85). Its motion is along (x, y, z) = (0.00, 0.78, −0.63), with an e of 0.62 C/m² in size and a stiffness at zero field of 13.1 GPa. The static permittivity along that normal is 18.3.", "In a film that its substrate holds in the plane, the transverse coefficient e₃₁,f, which is the charge on its faces for a stretch in the plane, is up to 1.04 C/m² in size, with the film's normal along c. With that normal, e₃₁,f is −1.04 C/m² for a stretch along (x, y, z) = (0.00, 1.00, 0.00), against −0.66 for one across that. Of the −1.04, −0.25 comes from the electrons with the atoms held, and −0.79 from the atoms' shifts. The harvesting figure e₃₁,f²/ε is up to 6.0 GPa, with the normal along c, where the film's relative permittivity is 20.4.", "In size, the largest longitudinal d is 36.2 pC/N, along c. The largest voltage coefficient g of a plate with electrodes on its faces, which is d over the free crystal's permittivity, both along its normal, is 176 mV m/N, along c. The largest shear coefficient of any cut is 47.2 pC/N in size, with the field along (x, y, z) = (0.00, 0.54, 0.84), and the shear in a plane that contains the field. The hydrostatic coefficient, which is the polarisation that an equal pressure on all sides gives, is 9.4 pC/N in size. For a field along the polar axis, in whichever sense gives the larger result, the least of the three principal strain coefficients is −20.4 pC/N.", "Spin–orbit coupling more than halves the gap in r²SCAN+rVV10, so these values, which leave it out, may be far off."]}, "run_times": {"this_property": ["Our DFT code, r²SCAN+rVV10 finite-difference Γ-point phonons with their ground state (10 atoms, 144 k-points): 3.7 min on 16 vCPUs (Intel Xeon).", "Our DFT code, r²SCAN DFPT permittivity and Born charges with their ground state (10 atoms, 144 k-points, further k-points of its own for the field's response): 2.5 min on 16 vCPUs (Intel Xeon).", "Our DFT code, r²SCAN+rVV10 single point with Berry-phase polarisation, 7 runs (10 atoms, 600 k-points): 31 to 88 s each on 16 vCPUs, summing to 7.2 min.", "Together these used 3.5 vCPU-hours."]}}